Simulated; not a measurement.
{"formula": "AgWAsO6", "space_group": "P-31c", "property": "relaxed structure and formation energy", "method": {"name": "r²SCAN", "program": "dft", "known_error": "On oxides and halides in our tests, it missed measured formation enthalpies by 0.07 eV per atom and volumes by 1% on average. Its competing phases and elements may have used one too. Put on one zero, their energies agreed within 0.13 meV per atom in nine of ten, but about one magnetic run in fifty ended in another state."}, "notes": ["A learned potential took the relaxation's first steps, and DFT finished it. No distortion of lower symmetry was looked for, except any that an order of spins or orbitals brings, so the crystal may be unstable against one.", "The values with spin–orbit coupling rest on a further run, with no atom moved. All the others leave it out.", "The hull is built from a list of measured and predicted phases of these elements, in the same method. Most of those were relaxed by a learned potential and then loosely by DFT, which in a few left the potential's cell as it was.", "In our tests the cohesive energies of 22 transition metals missed by 0.4 eV per atom on average, and a compound carries its elements' errors in proportion.", "The formation energy is relative to fcc Ag, bcc W, black As (not its usual form) and O₂ molecules.", "Our list of phases has no other structure of this formula, so none was compared.", "r²SCAN puts Cu's and Ag's filled d levels too high, so such a compound's gap is typically 0.8 to 1.5 eV too narrow, and can close."], "caution": "Some of these results are doubtful; see the notes after them.", "values": {"formation_energy_eV_per_atom": -1.476, "energy_above_hull_meV_per_atom": 100, "cohesive_energy_eV_per_atom": 4.89, "band_gap_eV": 0.48, "gap_is_direct": false, "least_direct_gap_eV": 0.66, "density_g_per_cm3": 6.77, "volume_Å3_per_atom": 12.6, "magnetic_order": "none", "formation_energy_with_spin_orbit_eV_per_atom": -1.469, "band_gap_with_spin_orbit_eV": 0.44, "least_direct_gap_with_spin_orbit_eV": 0.61, "dimensions_of_bonding": 3, "is_polar": false, "nearest_neighbours_Å": {"As–O": 1.84, "W–O": 1.93, "Ag–O": 2.47}, "neighbours": {"Ag": "6 O at 2.47 Å [AgO₆ octahedron, angles 86 to 94°]", "W": "6 O at 1.93 Å [WO₆ octahedron, angles 77 to 98°]", "As": "6 O at 1.84 Å [AsO₆ octahedron, angles 81 to 98°]", "O": "1 As at 1.84 Å, 1 W at 1.93 Å (As–O–W 101°) and 1 Ag at 2.47 Å"}, "shortest_distances_of_other_pairs_Å": {"Ag–W": 3.88}, "lowest_mixture_of_other_formulas": [{"formula": "AgAsO3", "space_group": "R-3", "share_of_atoms": 0.556, "formation_energy_eV_per_atom": -0.987, "structure_is_from": "the Materials Project"}, {"formula": "WO3", "space_group": "Pbcn", "share_of_atoms": 0.444, "formation_energy_eV_per_atom": -2.313, "structure_is_from": "the Materials Project"}], "energy_above_that_mixture_meV_per_atom": 100}, "structure": {"cell": {"a": 5.051, "c": 10.262}, "sites": [["Ag", "2b", 0, 0, 0], ["W", "2c", "1/3", "2/3", 0.25], ["As", "2d", "2/3", "1/3", 0.25], ["O", "12i", 0.0123, 0.3911, 0.6485]], "relaxed_in": "r²SCAN", "before_relaxation": {"source": "a calculated one from the Alexandria database", "space_group": "P-31c", "cell": {"a": 5.139, "c": 10.573}, "sites": [["Ag", "2b", 0, 0, 0], ["W", "2c", "1/3", "2/3", 0.25], ["As", "2d", "2/3", "1/3", 0.25], ["O", "12i", 0.0122, 0.3897, 0.6496]]}}, "notes_on_the_results": {"notes": ["With a gap as narrow as this crystal's, r²SCAN can put the wrong valley lowest, as it does in Ge.", "Through its 6 O, Ag shares corners with 6 W and 6 As. Through its 6 O, W shares edges with 3 As, and corners with 6 Ag. Through its 6 O, As shares edges with 3 W, and corners with 6 Ag.", "No moments survive from a start with parallel spins.", "The band gap is indirect, from M to Γ. The least direct gap lies at Γ."]}, "run_times": {"relaxation_and_ground_state": ["The learned potential PET-MAD, first guess at the structure, which DFT may not use (18 atoms): 17 s on 4 vCPUs (Intel Xeon).", "r²SCAN single point, 3 runs (18 atoms): from 9 s (75 k-points) to 21 s (48 k-points, spin-polarised) on 4 vCPUs (AMD EPYC), summing to 46 s.", "r²SCAN relaxation (18 atoms, 108 k-points, 6 steps): 10 s on 16 vCPUs (AMD EPYC).", "r²SCAN single point with band energies (18 atoms, 108 k-points, bands at 72 k-points): 12 s on 16 vCPUs (AMD EPYC).", "r²SCAN single point with band energies, 3 runs (18 atoms, 108 k-points): from 10 s (bands at 6 k-points) to 14 s (bands at 13 k-points) on 4 vCPUs (AMD EPYC), summing to 34 s.", "r²SCAN+SOC single point with band energies (18 atoms, 75 k-points, bands at 10 k-points): 14 s on 16 vCPUs (AMD EPYC).", "Together these used 16 vCPU-minutes."]}}